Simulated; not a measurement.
{"formula": "La6CoIr2Pd", "space_group": "R3", "property": "electric field gradients and quadrupole couplings", "method": {"name": "r²SCAN", "program": "our DFT code", "known_error": "These runs use's own PAW data, which differ from the ground state's."}, "notes": ["The gradients are for atoms at rest. Vzz is the tensor's principal value of largest size. A coupling is the size of eQVzz/h, for the isotope's tabulated quadrupole moment Q (Stone, IAEA, INDC(NDS)-0833, 2021). A site's number counts its element's sites in the structure's order.", "Spin–orbit coupling is left out, which can move the gradients at and beside Ir. In our tests it moved some heavy elements' by next to nothing, and Bi's in Bi₂Se₃ by over half.", "The remaining notes are on the crystal's structure and ground state.", "r²SCAN puts the magnetic metals Cr, Fe and Co too low in energy beside many of their compounds, so one that has been made can seem unstable, most of all where that element is among its competing phases."], "caution": "Some of these results are doubtful; see the notes after them.", "values": {"sites": {"La1": {"Vzz_1e21_V_per_m2": -8.57, "asymmetry": 0.89, "isotope": "139La", "quadrupole_coupling_size_MHz": 42.7, "highest_NQR_line_MHz": 8.37}, "La2": {"Vzz_1e21_V_per_m2": 7.48, "asymmetry": 0.66, "isotope": "139La", "quadrupole_coupling_size_MHz": 37.3, "highest_NQR_line_MHz": 7.61}, "Co": {"Vzz_1e21_V_per_m2": -1.94, "asymmetry": 0.0, "isotope": "59Co", "quadrupole_coupling_size_MHz": 19.7, "highest_NQR_line_MHz": 4.22}, "Ir1": {"Vzz_1e21_V_per_m2": -10.5, "asymmetry": 0.0, "Vzz_axis": "along c (towards a neighbouring Co)", "isotope": "191Ir", "quadrupole_coupling_size_MHz": 208, "highest_NQR_line_MHz": 104}, "Ir2": {"Vzz_1e21_V_per_m2": -13.1, "asymmetry": 0.0, "Vzz_axis": "along c (towards a neighbouring Pd)", "isotope": "191Ir", "quadrupole_coupling_size_MHz": 258, "highest_NQR_line_MHz": 129}, "Pd": {"Vzz_1e21_V_per_m2": -6.49, "asymmetry": 0.0, "isotope": "105Pd", "quadrupole_coupling_size_MHz": 104, "highest_NQR_line_MHz": 31.1}}}, "structure": {"cell": {"a": 7.192, "c": 19.815}, "sites": [["La", "9b", 0.0036, 0.6557, 0], ["La", "9b", 0.0159, 0.3396, 0.1616], ["Co", "3a", 0, 0, 0.4081], ["Ir", "3a", 0, 0, 0.2467], ["Ir", "3a", 0, 0, 0.7535], ["Pd", "3a", 0, 0, 0.9108]], "relaxed_in": "r²SCAN", "starting_structure": "a calculated one from the Alexandria database"}, "ground_state": {"method": "r²SCAN", "program": "our DFT code", "energy_above_hull_meV_per_atom": 89, "magnetic_order": "none"}, "notes_on_the_results": {"notes": ["By Löwdin's projections in our DFT code, Ir1's d orbitals hold 8.11 electrons, and dxy + dx²−y² − (dxz + dyz)/2 − dz² is +0.06, with z along the axis of Vzz; Ir2's d orbitals hold 8.13 electrons, and dxy + dx²−y² − (dxz + dyz)/2 − dz² is +0.02, with z along the axis of Vzz. These counts move charge from anions to cations, so they compare only between sites with like neighbours, and to about 0.03 electron. A positive imbalance makes Vzz more positive, but uneven p orbitals, which aren't counted, often outweigh it.", "The gradient at Pd is what is left of large parts that cancel. In our repeats of gradients over 0.3 × 10²¹ V/m² that passed our other checks, our DFT code's and VASP's sizes differed by over a quarter at 3 of 36 sites of Pd.", "The gradient at Ir1 and Ir2 is less sure than the known error says.", "At La1, La2, Co and Pd, a coarser mesh of k-points may change the gradient by up to a quarter, or by 0.04 × 10²¹ V/m² where it is small.", "Where the asymmetry is near 1, Vzz's sign and axis say little."]}, "run_times": {"this_property": ["Our DFT code, r²SCAN single point with electric field gradients (10 atoms, 12×12×12 k-mesh): 3.6 min on 16 vCPUs (Intel Xeon).", "Our DFT code, r²SCAN single point with electric field gradients on a coarser k-mesh as a check (10 atoms, 9×9×9 k-mesh): 5.0 min on 4 vCPUs (Intel Xeon).", "Our DFT code, r²SCAN single point (10 atoms, 7×7×7 k-mesh): 25 s on 16 vCPUs (AMD EPYC).", "Together these used 84 vCPU-minutes."]}}